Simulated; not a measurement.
{"material": "amorphous Al₀.₇Y₀.₃O₁.₅ on SiGe", "family": "amorphous insulators on silicon, germanium and other cubic channels", "design": {"channel": "SiGe", "host": "Al", "guest": "Y", "share": 0.3, "nitrogen": 0}, "what": "one periodic stack of amorphous Al₀.₇Y₀.₃O₁.₅ and SiGe(001), with two interfaces", "formula": "Al38Y16Ge44O97Si44", "method": "A stack is periodic, with two abrupt interfaces on SiGe(001), and has no native oxide, interlayer, hydrogen or fixed charge. The insulator has just enough extra anions to take the electrons of the faces' cut bonds. The channel is an unstrained, ordered cell of eight atoms, and not a random alloy. The insulator was melted and quenched between the faces by the learned potential PET-MAD, with every mass set to 25 u, under restraints that keep the channel whole, its back bonds free of anions, the anions apart and the film unpolarised. Then r²SCAN relaxed it for up to about eight steps at one k-point, with the channel's inner planes held, and lined up the two sides by the potentials at their atoms. The insulator's edges are medians over 6 cells of the glass alone, which PET-MAD quenched and r²SCAN relaxed. They are from PBE0 with 1/ε∞ of exact exchange, in one snapshot of PET-MAD's zero-point and 300 K vibrations. The channel's edges are HSE06's at r²SCAN's lattice, with the valence edge raised as spin–orbit coupling raises r²SCAN's. The code is our DFT code, but for the channel's lattice and spin–orbit shift and the glass's ε∞, which are VASP's.", "check_against_measurements": {"summary": "This method failed its check, against internal photoemission from one group on 12 channels and photoemission from seven groups on silicon. Between channels, a change in the insulator's conduction edge over the channel's valence edge was 0.68 eV off (root mean square), where 0.5 was allowed and predicting no change gives 0.70. A change of insulator was 0.69 eV off for electrons, against 0.64, and 0.87 for holes, against 0.92. Without silica, both were about twice as far off as predicting no change. Against internal photoemission, the conduction edges of insulators other than silica lay 0.5 eV too low on silicon, on average, and 0.5 eV too high on germanium. Barriers for holes were 0.7 eV too high on average, and Al₂O₃'s and HfO₂'s on silicon 0.9 to 2.3 eV too high. Nine of the alloy channels weren't compared, SiGe among them. The channel's gap, which the barrier for electrons subtracts, is unchecked, as are the density, the permittivity and the bonds.", "properties": {}}, "caveats": ["The potential feels no long-range field, and it sets where the ions near the interface end up, and so the interface's dipole. Melting eight pairs again in r²SCAN moved their mean barriers by up to 0.7 eV, and the standard errors leave that out.", "A stack has a gap if r²SCAN gives it over 0.3 eV at its one k-point. The others are averaged in, and the mean is unsound if they are the majority.", "By our own rule, a cell is partly crystallised if its cations' strongest Bragg peak is over half a perfect crystal's. Glassy ones have 0.15 to 0.4 of it, and some lie between.", "The hybrid's gaps of these glasses can miss those of real films by about 2 eV either way. Silica's is 9.9 eV against a measured 8.9 (Afanas'ev and Stesmans, 2000)."], "this_stack": {"electron_barrier_ev": 1.822, "hole_barrier_ev": 3.878, "r2scan_gap_at_one_k_point_ev": 0.813}, "mean_of_all_stacks": {"electron_barrier_ev": 2.114, "hole_barrier_ev": 3.586, "percent_with_a_gap": 90.0}, "partly_crystallised": false, "strongest_bragg_peak_of_the_cations": 0.177, "mean_atom_of_the_channel_faces": {"bonds_to_insulator_anions": 2.125, "bonds_to_insulator_cations": 0.0, "bonds_along_the_face": 0.0, "share_with_under_four_bonds": 0.0}, "largest_force_left_ev_angstrom": 0.107, "quench_ps": 13.8, "structure_from_learned_potential": {"lattice_angstrom": [[11.106, 0.0, 0.0], [0.0, 11.106, 0.0], [0.0, 0.0, 31.296]], "sites_fractional": [["Si", 0.9791, 0.9514, 0.4494], ["Ge", 0.2565, 0.272, 0.4487], ["Si", 0.9739, 0.4844, 0.4482], ["Ge", 0.2864, 0.7738, 0.4382], ["Si", 0.4975, 0.974, 0.4669], ["Ge", 0.7615, 0.2646, 0.4422], ["Si", 0.4997, 0.4726, 0.4569], ["Ge", 0.7549, 0.7622, 0.4392], ["Si", 0.1158, 0.3805, 0.4021], ["Ge", 0.3825, 0.1085, 0.4065], ["Si", 0.1234, 0.8758, 0.3994], ["Ge", 0.3986, 0.6159, 0.399], ["Si", 0.614, 0.3777, 0.3993], ["Ge", 0.8928, 0.1176, 0.4046], ["Si", 0.6097, 0.8903, 0.4029], ["Ge", 0.8835, 0.6256, 0.3991], ["Si", 0.0051, 0.2483, 0.3566], ["Ge", 0.2455, 0.0067, 0.356], ["Si", 0.0072, 0.7492, 0.3548], ["Ge", 0.2467, 0.5061, 0.3565], ["Si", 0.4961, 0.244, 0.3572], ["Ge", 0.7473, 0.006, 0.358], ["Si", 0.5066, 0.7544, 0.3551], ["Ge", 0.7465, 0.5011, 0.3559], ["Si", 0.1223, 0.125, 0.3105], ["Ge", 0.3778, 0.375, 0.3105], ["Si", 0.1223, 0.625, 0.3105], ["Ge", 0.3778, 0.875, 0.3105], ["Si", 0.6223, 0.125, 0.3105], ["Ge", 0.8778, 0.375, 0.3105], ["Si", 0.6223, 0.625, 0.3105], ["Ge", 0.8778, 0.875, 0.3105], ["Si", 0.0027, 0.0, 0.2662], ["Ge", 0.2472, 0.25, 0.2662], ["Si", 0.0027, 0.5, 0.2662], ["Ge", 0.2472, 0.75, 0.2662], ["Si", 0.5027, 0.0, 0.2662], ["Ge", 0.7472, 0.25, 0.2662], ["Si", 0.5027, 0.5, 0.2662], ["Ge", 0.7472, 0.75, 0.2662], ["Si", 0.1223, 0.375, 0.2218], ["Ge", 0.3778, 0.125, 0.2218], ["Si", 0.1223, 0.875, 0.2218], ["Ge", 0.3778, 0.625, 0.2218], ["Si", 0.6223, 0.375, 0.2218], ["Ge", 0.8778, 0.125, 0.2218], ["Si", 0.6223, 0.875, 0.2218], ["Ge", 0.8778, 0.625, 0.2218], ["Si", 0.0027, 0.25, 0.1774], ["Ge", 0.2472, 0.0, 0.1774], ["Si", 0.0027, 0.75, 0.1774], ["Ge", 0.2472, 0.5, 0.1774], ["Si", 0.5027, 0.25, 0.1774], ["Ge", 0.7472, 0.0, 0.1774], ["Si", 0.5027, 0.75, 0.1774], ["Ge", 0.7472, 0.5, 0.1774], ["Si", 0.1223, 0.125, 0.1331], ["Ge", 0.3778, 0.375, 0.1331], ["Si", 0.1223, 0.625, 0.1331], ["Ge", 0.3778, 0.875, 0.1331], ["Si", 0.6223, 0.125, 0.1331], ["Ge", 0.8778, 0.375, 0.1331], ["Si", 0.6223, 0.625, 0.1331], ["Ge", 0.8778, 0.875, 0.1331], ["Si", 0.0061, 0.999, 0.0876], ["Ge", 0.2488, 0.2506, 0.0872], ["Si", 0.0014, 0.5046, 0.0901], ["Ge", 0.2542, 0.7464, 0.0882], ["Si", 0.5006, 0.008, 0.0896], ["Ge", 0.7539, 0.2407, 0.0898], ["Si", 0.5052, 0.5004, 0.0877], ["Ge", 0.7484, 0.7511, 0.0869], ["Si", 0.1199, 0.3805, 0.0467], ["Ge", 0.3907, 0.1385, 0.0416], ["Si", 0.1337, 0.8786, 0.0446], ["Ge", 0.3889, 0.629, 0.0412], ["Si", 0.635, 0.3723, 0.0483], ["Ge", 0.8889, 0.1264, 0.0424], ["Si", 0.6269, 0.8923, 0.0464], ["Ge", 0.8928, 0.6359, 0.0432], ["Si", 0.9909, 0.2735, 0.0005], ["Ge", 0.2725, 0.9971, 0.9981], ["Si", 0.0394, 0.7408, 0.9991], ["Ge", 0.2337, 0.5145, 0.0018], ["Si", 0.5442, 0.2402, 0.9999], ["Ge", 0.7462, 0.0181, 0.9952], ["Si", 0.487, 0.7946, 0.0044], ["Ge", 0.7845, 0.4762, 0.0069], ["Y", 0.3559, 0.6752, 0.8843], ["Al", 0.3107, 0.8264, 0.7386], ["O", 0.9245, 0.3285, 0.6546], ["O", 0.1878, 0.7611, 0.6314], ["O", 0.4808, 0.371, 0.7244], ["O", 0.9577, 0.548, 0.6825], ["O", 0.0309, 0.0214, 0.895], ["Y", 0.2743, 0.5098, 0.5111], ["O", 0.5216, 0.5723, 0.8432], ["O", 0.576, 0.3758, 0.7971], ["Y", 0.727, 0.6313, 0.6086], ["Al", 0.4773, 0.2663, 0.7691], ["Y", 0.612, 0.8829, 0.8939], ["O", 0.3246, 0.2492, 0.6666], ["Al", 0.5606, 0.2182, 0.9048], ["O", 0.0573, 0.2018, 0.9628], ["Al", 0.2597, 0.8989, 0.6158], ["Al", 0.8484, 0.9729, 0.6144], ["Al", 0.5952, 0.4689, 0.7468], ["O", 0.1116, 0.6044, 0.7568], ["O", 0.9479, 0.6114, 0.6072], ["O", 0.3587, 0.5405, 0.7966], ["O", 0.3919, 0.4918, 0.6475], ["Y", 0.7586, 0.8381, 0.7937], ["Al", 0.2128, 0.7678, 0.5354], ["O", 0.6458, 0.1439, 0.983], ["O", 0.4171, 0.8733, 0.6128], ["Y", 0.8976, 0.5505, 0.7843], ["O", 0.0874, 0.8361, 0.8168], ["O", 0.5247, 0.0096, 0.6651], ["O", 0.7622, 0.4619, 0.8518], ["O", 0.6067, 0.4302, 0.4941], ["O", 0.3333, 0.0668, 0.8479], ["Al", 0.8449, 0.4373, 0.6922], ["O", 0.5525, 0.0878, 0.5708], ["O", 0.3605, 0.7811, 0.7885], ["Al", 0.4766, 0.6701, 0.7978], ["O", 0.9204, 0.822, 0.8753], ["Y", 0.1344, 0.2197, 0.6505], ["O", 0.3861, 0.3763, 0.4652], ["Al", 0.6847, 0.3228, 0.6215], ["Al", 0.0031, 0.4687, 0.6297], ["O", 0.6238, 0.8719, 0.7401], ["Y", 0.9798, 0.2003, 0.7647], ["O", 0.2529, 0.0449, 0.94], ["O", 0.034, 0.5236, 0.4935], ["Y", 0.0459, 0.0304, 0.5573], ["O", 0.2354, 0.0176, 0.652], ["O", 0.7081, 0.207, 0.6584], ["O", 0.4985, 0.2985, 0.9544], ["Al", 0.5837, 0.8864, 0.633], ["O", 0.1663, 0.6745, 0.8873], ["O", 0.9437, 0.0949, 0.6291], ["Al", 0.1261, 0.1347, 0.9192], ["Y", 0.4316, 0.128, 0.6262], ["O", 0.8032, 0.2399, 0.8031], ["Al", 0.6475, 0.9752, 0.5508], ["Y", 0.5367, 0.2545, 0.5282], ["O", 0.7334, 0.295, 0.5697], ["Al", 0.9283, 0.9106, 0.9207], ["O", 0.3928, 0.8645, 0.4744], ["O", 0.1419, 0.3922, 0.8131], ["O", 0.5107, 0.0709, 0.9114], ["O", 0.5961, 0.7352, 0.658], ["Al", 0.35, 0.3908, 0.6886], ["Al", 0.092, 0.2921, 0.5454], ["O", 0.676, 0.6908, 0.8963], ["O", 0.8874, 0.0166, 0.8153], ["O", 0.8927, 0.3715, 0.9834], ["O", 0.3816, 0.3992, 0.5533], ["O", 0.2059, 0.9091, 0.5625], ["O", 0.9753, 0.3887, 0.738], ["O", 0.1117, 0.1342, 0.7151], ["O", 0.8532, 0.1269, 0.7174], ["O", 0.3341, 0.6826, 0.557], ["Al", 0.7648, 0.1086, 0.8327], ["O", 0.989, 0.8277, 0.9625], ["Al", 0.368, 0.012, 0.8993], ["O", 0.3592, 0.2848, 0.8064], ["O", 0.4469, 0.585, 0.4865], ["O", 0.5949, 0.9132, 0.5026], ["O", 0.3176, 0.4729, 0.8761], ["O", 0.6912, 0.2123, 0.8716], ["Al", 0.74, 0.5184, 0.4972], ["O", 0.7217, 0.1991, 0.4933], ["O", 0.1363, 0.426, 0.6565], ["O", 0.7347, 0.4623, 0.6459], ["Al", 0.4284, 0.4299, 0.8349], ["O", 0.7366, 0.9379, 0.6498], ["O", 0.7982, 0.0342, 0.5614], ["O", 0.9948, 0.5834, 0.8429], ["O", 0.7048, 0.5241, 0.9629], ["O", 0.5749, 0.767, 0.9641], ["O", 0.3961, 0.7535, 0.7004], ["O", 0.5527, 0.6231, 0.7486], ["O", 0.9599, 0.8699, 0.6], ["Al", 0.8627, 0.1834, 0.6653], ["O", 0.0825, 0.6897, 0.5525], ["O", 0.8168, 0.5578, 0.5439], ["Y", 0.3863, 0.6822, 0.6321], ["Al", 0.5542, 0.7499, 0.7124], ["Al", 0.4046, 0.4211, 0.9237], ["Al", 0.0464, 0.74, 0.6051], ["Al", 0.0398, 0.7272, 0.8585], ["O", 0.4779, 0.1081, 0.486], ["O", 0.9639, 0.2075, 0.5333], ["Al", 0.6097, 0.6258, 0.9413], ["O", 0.1787, 0.2444, 0.8839], ["O", 0.2379, 0.4328, 0.7268], ["O", 0.187, 0.3155, 0.5008], ["O", 0.1287, 0.632, 0.9839], ["O", 0.4118, 0.8618, 0.8933], ["Y", 0.1238, 0.4574, 0.8773], ["O", 0.3364, 0.9844, 0.741], ["Al", 0.8116, 0.1906, 0.5401], ["O", 0.8413, 0.4186, 0.4654], ["O", 0.7459, 0.6538, 0.8067], ["O", 0.5604, 0.7959, 0.8241], ["O", 0.6898, 0.6657, 0.4814], ["Al", 0.0872, 0.4813, 0.7093], ["Y", 0.6625, 0.0581, 0.7092], ["Al", 0.0329, 0.9851, 0.8357], ["O", 0.0498, 0.9904, 0.4913], ["O", 0.6409, 0.8351, 0.5801], ["O", 0.4652, 0.5675, 0.933], ["O", 0.5296, 0.3128, 0.6107], ["O", 0.1576, 0.1875, 0.5815], ["O", 0.1549, 0.8546, 0.7273], ["O", 0.7844, 0.9655, 0.9407], ["Al", 0.6806, 0.5959, 0.8519], ["O", 0.8674, 0.8625, 0.463], ["O", 0.5468, 0.1291, 0.7633], ["Al", 0.219, 0.4909, 0.7786], ["O", 0.6595, 0.9925, 0.8349], ["Al", 0.0675, 0.7663, 0.7632], ["O", 0.5455, 0.583, 0.5861], ["Al", 0.7039, 0.333, 0.8323], ["Al", 0.9789, 0.562, 0.5469], ["Y", 0.4642, 0.9671, 0.7996], ["O", 0.9142, 0.7484, 0.7615], ["Al", 0.2051, 0.0108, 0.7096], ["O", 0.1113, 0.1119, 0.8125], ["Al", 0.2384, 0.1964, 0.8328], ["Y", 0.5152, 0.7295, 0.5262], ["O", 0.7465, 0.4607, 0.7353], ["O", 0.491, 0.3422, 0.8798], ["Al", 0.4586, 0.4482, 0.5977], ["O", 0.2151, 0.7082, 0.4837], ["O", 0.2686, 0.4308, 0.9556], ["O", 0.045, 0.4279, 0.573], ["O", 0.3769, 0.8778, 0.9871]]}, "structure_after_r2scan": {"lattice_angstrom": [[11.106, 0.0, 0.0], [0.0, 11.106, 0.0], [0.0, 0.0, 31.296]], "sites_fractional": [["Si", 0.9791, 0.9489, 0.447], ["Ge", 0.2534, 0.2683, 0.4467], ["Si", 0.9704, 0.4786, 0.4462], ["Ge", 0.2837, 0.7687, 0.4369], ["Si", 0.497, 0.9696, 0.4633], ["Ge", 0.7593, 0.2589, 0.4403], ["Si", 0.4947, 0.4704, 0.4526], ["Ge", 0.7553, 0.7575, 0.4372], ["Si", 0.1137, 0.3758, 0.4009], ["Ge", 0.3786, 0.1032, 0.4063], ["Si", 0.1233, 0.8716, 0.3984], ["Ge", 0.3975, 0.6147, 0.3978], ["Si", 0.6115, 0.3686, 0.3986], ["Ge", 0.8927, 0.1163, 0.404], ["Si", 0.612, 0.8849, 0.4024], ["Ge", 0.8822, 0.6215, 0.3977], ["Si", 0.0028, 0.2461, 0.3554], ["Ge", 0.2434, 0.0044, 0.3549], ["Si", 0.0054, 0.7471, 0.3539], ["Ge", 0.2453, 0.5036, 0.356], ["Si", 0.491, 0.2398, 0.3562], ["Ge", 0.7467, 0.0037, 0.3575], ["Si", 0.5054, 0.7533, 0.3544], ["Ge", 0.7431, 0.496, 0.3555], ["Si", 0.1223, 0.125, 0.3105], ["Ge", 0.3778, 0.375, 0.3105], ["Si", 0.1223, 0.625, 0.3105], ["Ge", 0.3778, 0.875, 0.3105], ["Si", 0.6223, 0.125, 0.3105], ["Ge", 0.8778, 0.375, 0.3105], ["Si", 0.6223, 0.625, 0.3105], ["Ge", 0.8778, 0.875, 0.3105], ["Si", 0.0027, 0.0, 0.2662], ["Ge", 0.2472, 0.25, 0.2662], ["Si", 0.0027, 0.5, 0.2662], ["Ge", 0.2472, 0.75, 0.2662], ["Si", 0.5027, 0.0, 0.2662], ["Ge", 0.7472, 0.25, 0.2662], ["Si", 0.5027, 0.5, 0.2662], ["Ge", 0.7472, 0.75, 0.2662], ["Si", 0.1223, 0.375, 0.2218], ["Ge", 0.3778, 0.125, 0.2218], ["Si", 0.1223, 0.875, 0.2218], ["Ge", 0.3778, 0.625, 0.2218], ["Si", 0.6223, 0.375, 0.2218], ["Ge", 0.8778, 0.125, 0.2218], ["Si", 0.6223, 0.875, 0.2218], ["Ge", 0.8778, 0.625, 0.2218], ["Si", 0.0027, 0.25, 0.1774], ["Ge", 0.2472, 0.0, 0.1774], ["Si", 0.0027, 0.75, 0.1774], ["Ge", 0.2472, 0.5, 0.1774], ["Si", 0.5027, 0.25, 0.1774], ["Ge", 0.7472, 0.0, 0.1774], ["Si", 0.5027, 0.75, 0.1774], ["Ge", 0.7472, 0.5, 0.1774], ["Si", 0.1223, 0.125, 0.1331], ["Ge", 0.3778, 0.375, 0.1331], ["Si", 0.1223, 0.625, 0.1331], ["Ge", 0.3778, 0.875, 0.1331], ["Si", 0.6223, 0.125, 0.1331], ["Ge", 0.8778, 0.375, 0.1331], ["Si", 0.6223, 0.625, 0.1331], ["Ge", 0.8778, 0.875, 0.1331], ["Si", 0.006, 0.9969, 0.0875], ["Ge", 0.2495, 0.2493, 0.0873], ["Si", 0.0016, 0.5027, 0.0896], ["Ge", 0.2552, 0.7453, 0.0879], ["Si", 0.5013, 0.0061, 0.0889], ["Ge", 0.7531, 0.2393, 0.0895], ["Si", 0.5054, 0.4987, 0.0875], ["Ge", 0.7498, 0.7488, 0.0868], ["Si", 0.1173, 0.3744, 0.0461], ["Ge", 0.387, 0.1336, 0.0402], ["Si", 0.1305, 0.8727, 0.044], ["Ge", 0.3862, 0.6235, 0.04], ["Si", 0.6325, 0.3685, 0.047], ["Ge", 0.8848, 0.1201, 0.0417], ["Si", 0.6243, 0.8853, 0.0455], ["Ge", 0.8895, 0.63, 0.0418], ["Si", 0.9875, 0.2663, 0.0001], ["Ge", 0.2715, 0.9869, 0.9979], ["Si", 0.0376, 0.7341, 0.9985], ["Ge", 0.2293, 0.5076, 0.0011], ["Si", 0.542, 0.2334, 0.9992], ["Ge", 0.7402, 0.012, 0.9944], ["Si", 0.4852, 0.7874, 0.003], ["Ge", 0.7827, 0.4689, 0.0052], ["Y", 0.3474, 0.6616, 0.8871], ["Al", 0.2989, 0.8135, 0.7367], ["O", 0.9178, 0.3132, 0.6537], ["O", 0.1803, 0.7484, 0.6294], ["O", 0.4703, 0.3567, 0.7234], ["O", 0.9473, 0.5343, 0.6807], ["O", 0.0235, 0.01, 0.8939], ["Y", 0.274, 0.5012, 0.5103], ["O", 0.5113, 0.5577, 0.8417], ["O", 0.5656, 0.3608, 0.7959], ["Y", 0.7201, 0.6188, 0.6079], ["Al", 0.4665, 0.2515, 0.7682], ["Y", 0.6039, 0.8703, 0.8934], ["O", 0.3163, 0.2389, 0.6643], ["Al", 0.5531, 0.2051, 0.9048], ["O", 0.0501, 0.1935, 0.9616], ["Al", 0.2514, 0.8872, 0.6152], ["Al", 0.8416, 0.9607, 0.6124], ["Al", 0.5844, 0.455, 0.746], ["O", 0.1023, 0.592, 0.7547], ["O", 0.9406, 0.5998, 0.6055], ["O", 0.3493, 0.5244, 0.7947], ["O", 0.3846, 0.4801, 0.6465], ["Y", 0.7462, 0.8226, 0.7929], ["Al", 0.2066, 0.7568, 0.5347], ["O", 0.6428, 0.1389, 0.98], ["O", 0.4089, 0.8634, 0.6119], ["Y", 0.8876, 0.5369, 0.7836], ["O", 0.0763, 0.8237, 0.8156], ["O", 0.5183, 0.0008, 0.663], ["O", 0.7523, 0.4481, 0.8492], ["O", 0.6019, 0.4247, 0.4907], ["O", 0.3245, 0.0512, 0.847], ["Al", 0.8377, 0.4216, 0.6919], ["O", 0.5445, 0.0791, 0.5688], ["O", 0.35, 0.7663, 0.7859], ["Al", 0.4637, 0.6547, 0.7967], ["O", 0.9108, 0.8104, 0.8747], ["Y", 0.1265, 0.2094, 0.649], ["O", 0.3776, 0.3764, 0.4612], ["Al", 0.6801, 0.3088, 0.6206], ["Al", 0.9935, 0.4568, 0.6285], ["O", 0.6135, 0.8583, 0.7385], ["Y", 0.9704, 0.1869, 0.7642], ["O", 0.2458, 0.0332, 0.9393], ["O", 0.0275, 0.5164, 0.492], ["Y", 0.0418, 0.0207, 0.5558], ["O", 0.2238, 0.0056, 0.6509], ["O", 0.7029, 0.1933, 0.6573], ["O", 0.4925, 0.2885, 0.9533], ["Al", 0.576, 0.8757, 0.6318], ["O", 0.1583, 0.6609, 0.885], ["O", 0.937, 0.082, 0.6273], ["Al", 0.1186, 0.123, 0.9189], ["Y", 0.424, 0.1179, 0.6242], ["O", 0.7915, 0.2251, 0.8015], ["Al", 0.6401, 0.9667, 0.5493], ["Y", 0.5361, 0.2491, 0.5269], ["O", 0.7272, 0.2829, 0.5684], ["Al", 0.921, 0.8992, 0.9201], ["O", 0.3915, 0.8591, 0.4712], ["O", 0.1283, 0.3833, 0.8117], ["O", 0.5025, 0.0577, 0.9103], ["O", 0.5866, 0.7244, 0.6567], ["Al", 0.3411, 0.3789, 0.6877], ["Al", 0.0879, 0.2827, 0.5439], ["O", 0.6664, 0.6786, 0.8936], ["O", 0.8797, 0.0055, 0.8142], ["O", 0.89, 0.3637, 0.9819], ["O", 0.3807, 0.389, 0.5519], ["O", 0.1996, 0.8977, 0.5616], ["O", 0.9639, 0.3758, 0.7362], ["O", 0.101, 0.1234, 0.7134], ["O", 0.8457, 0.1112, 0.7166], ["O", 0.3291, 0.6721, 0.5558], ["Al", 0.7559, 0.0945, 0.8319], ["O", 0.9865, 0.8168, 0.9607], ["Al", 0.3602, 0.9981, 0.8987], ["O", 0.3477, 0.2704, 0.8053], ["O", 0.4433, 0.5798, 0.4848], ["O", 0.5906, 0.9065, 0.5007], ["O", 0.3096, 0.4607, 0.875], ["O", 0.6821, 0.198, 0.8705], ["Al", 0.7343, 0.5123, 0.4947], ["O", 0.721, 0.194, 0.4912], ["O", 0.1276, 0.4163, 0.6548], ["O", 0.7308, 0.4488, 0.6437], ["Al", 0.4182, 0.4158, 0.8338], ["O", 0.7292, 0.9262, 0.6475], ["O", 0.7911, 0.0249, 0.5595], ["O", 0.984, 0.5726, 0.8417], ["O", 0.7085, 0.516, 0.9597], ["O", 0.569, 0.7555, 0.9618], ["O", 0.3856, 0.7422, 0.6984], ["O", 0.5401, 0.6088, 0.7468], ["O", 0.9523, 0.8582, 0.5968], ["Al", 0.8569, 0.1678, 0.6647], ["O", 0.0766, 0.6777, 0.5511], ["O", 0.8098, 0.5481, 0.542], ["Y", 0.3801, 0.6709, 0.6304], ["Al", 0.5429, 0.7364, 0.7113], ["Al", 0.398, 0.4072, 0.9229], ["Al", 0.0386, 0.7286, 0.6036], ["Al", 0.0298, 0.7154, 0.8579], ["O", 0.4822, 0.1041, 0.4836], ["O", 0.96, 0.1975, 0.5317], ["Al", 0.6066, 0.614, 0.9399], ["O", 0.1705, 0.2306, 0.8825], ["O", 0.2272, 0.419, 0.7254], ["O", 0.1827, 0.3094, 0.4993], ["O", 0.1285, 0.6275, 0.9819], ["O", 0.4047, 0.8488, 0.8907], ["Y", 0.1155, 0.4464, 0.8759], ["O", 0.3246, 0.9711, 0.7393], ["Al", 0.808, 0.1809, 0.5385], ["O", 0.8363, 0.4138, 0.4617], ["O", 0.7326, 0.6378, 0.8038], ["O", 0.5501, 0.7812, 0.8215], ["O", 0.6875, 0.6607, 0.4789], ["Al", 0.0771, 0.4692, 0.7079], ["Y", 0.6543, 0.0443, 0.7085], ["Al", 0.0241, 0.9731, 0.835], ["O", 0.0492, 0.9842, 0.4897], ["O", 0.6315, 0.8264, 0.5784], ["O", 0.4638, 0.5514, 0.9318], ["O", 0.5249, 0.301, 0.6099], ["O", 0.1537, 0.1776, 0.5799], ["O", 0.1424, 0.8418, 0.7259], ["O", 0.7779, 0.9553, 0.9403], ["Al", 0.6699, 0.5815, 0.8499], ["O", 0.8658, 0.8613, 0.4599], ["O", 0.5348, 0.1139, 0.762], ["Al", 0.2085, 0.4782, 0.7772], ["O", 0.6517, 0.9771, 0.8335], ["Al", 0.0564, 0.7533, 0.7623], ["O", 0.5402, 0.571, 0.5855], ["Al", 0.6934, 0.318, 0.8312], ["Al", 0.9719, 0.5511, 0.5456], ["Y", 0.4543, 0.9504, 0.7986], ["O", 0.9033, 0.7343, 0.7605], ["Al", 0.1931, 0.9987, 0.7086], ["O", 0.1037, 0.0978, 0.8109], ["Al", 0.2311, 0.1793, 0.8324], ["Y", 0.5096, 0.7244, 0.5241], ["O", 0.7349, 0.4468, 0.7334], ["O", 0.4808, 0.3262, 0.8784], ["Al", 0.4541, 0.4364, 0.5974], ["O", 0.2131, 0.7019, 0.4824], ["O", 0.2623, 0.4243, 0.9543], ["O", 0.0366, 0.4165, 0.5716], ["O", 0.3773, 0.8715, 0.9839]]}, "definitions": "The barrier for holes is the channel's valence edge less the insulator's, and that for electrons is the insulator's conduction edge less the channel's. By our own rule, the glass's valence edge passes over one filled level for every 20 anions, which in oxides usually puts it 0.2 to 0.7 eV under the highest, and with nitrogen can put it further. Its conduction edge passes over up to as many empty levels that are spread over fewer than ten atoms.", "run_times": ["r²SCAN and HSE06 on the channel's crystal in our DFT code (8 atoms): 40 s on 16 vCPUs (AMD EPYC).", "melt, quench and vibrations of the glass with PET-MAD, 6 runs (115 atoms): 1,015 to 2,264 s each on 4 vCPUs (AMD EPYC, Intel Xeon).", "r²SCAN relaxation of the glass in our DFT code, 6 runs (115 atoms): 102 to 998 s each on 16 vCPUs (AMD EPYC, Intel Xeon).", "levels of the glass in our DFT code, once with HSE06 and twice with dielectric-dependent PBE0, 6 runs (115 atoms): 194 to 282 s each on 16 vCPUs (AMD EPYC, Intel Xeon).", "melt and quench of the insulator on the channel with PET-MAD, 10 runs (239 atoms): 1,036 to 1,343 s each on 16 vCPUs (AMD EPYC).", "r²SCAN relaxation of the stack in our DFT code, 10 runs (239 atoms): 140 to 410 s each on 16 vCPUs (AMD EPYC, Intel Xeon)."]}